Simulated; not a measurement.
{"formula": "BaHf15O31", "space_group": "P1", "property": "refractive index and optical absorption", "method": {"name": "r²SCAN by independent particles, moved to HSE06's gap, without excitons, local fields, phonons or spin–orbit coupling", "program": "dft", "known_error": "In our tests on 54 crystals with direct gaps over 1.2 eV, it missed the refractive index measured below the gap by 3% on average, while Abbe numbers were about a quarter too high, and absorption near the edge was often only half the measured."}, "notes": ["The remaining notes are on the crystal's structure and ground state.", "The gap in r²SCAN is typically 20 to 30% too narrow, by our tests."], "structure": {"cell": {"a": 6.923, "b": 7.924, "c": 10.324, "alpha": 89.84, "beta": 89.29, "gamma": 87.43}, "sites": [["Ba", "1a", -0.0027, 0.0059, 0.0031], ["Hf", "1a", 0.2227, 0.7656, 0.2707], ["Hf", "1a", 0.233, 0.7459, 0.7498], ["Hf", "1a", 0.2353, 0.3298, 0.2984], ["Hf", "1a", 0.2357, 0.3285, 0.8072], ["Hf", "1a", 0.4611, 0.0271, 0.5502], ["Hf", "1a", 0.4773, 0.0281, 0.0622], ["Hf", "1a", 0.4882, 0.5879, 0.0178], ["Hf", "1a", 0.4949, 0.5731, 0.5069], ["Hf", "1a", 0.6999, 0.83, 0.791], ["Hf", "1a", 0.7224, 0.2699, 0.7695], ["Hf", "1a", 0.7262, 0.2737, 0.2606], ["Hf", "1a", 0.7374, 0.8338, 0.3029], ["Hf", "1a", 0.9683, 0.5137, 0.5537], ["Hf", "1a", 0.9695, 0.5161, 0.0502], ["Hf", "1a", 0.9806, 0.0805, 0.5165], ["O", "1a", 0.0099, 0.3067, 0.1718], ["O", "1a", 0.0134, 0.8917, 0.3857], ["O", "1a", 0.0174, 0.2872, 0.6612], ["O", "1a", 0.185, 0.5697, 0.9068], ["O", "1a", 0.186, 0.9556, 0.6386], ["O", "1a", 0.1895, 0.5525, 0.4101], ["O", "1a", 0.2362, 0.9704, 0.1658], ["O", "1a", 0.2618, 0.1459, 0.4376], ["O", "1a", 0.2653, 0.546, 0.1522], ["O", "1a", 0.2676, 0.5337, 0.6483], ["O", "1a", 0.2913, 0.1513, 0.9345], ["O", "1a", 0.4215, 0.8083, 0.9002], ["O", "1a", 0.4421, 0.2077, 0.6844], ["O", "1a", 0.4442, 0.8047, 0.4063], ["O", "1a", 0.4462, 0.2313, 0.1784], ["O", "1a", 0.5053, 0.7849, 0.6535], ["O", "1a", 0.5181, 0.3948, 0.3759], ["O", "1a", 0.5174, 0.4139, 0.8718], ["O", "1a", 0.5326, 0.7811, 0.1573], ["O", "1a", 0.6711, 0.0505, 0.896], ["O", "1a", 0.6885, 0.06, 0.4167], ["O", "1a", 0.6939, 0.4562, 0.6299], ["O", "1a", 0.6959, 0.4599, 0.1226], ["O", "1a", 0.741, 0.0438, 0.1695], ["O", "1a", 0.7679, 0.0336, 0.6592], ["O", "1a", 0.7695, 0.6435, 0.4387], ["O", "1a", 0.7738, 0.6801, 0.9421], ["O", "1a", 0.9336, 0.3089, 0.4139], ["O", "1a", 0.9377, 0.3285, 0.8996], ["O", "1a", 0.9452, 0.7107, 0.7015], ["O", "1a", 0.9495, 0.7207, 0.1812]], "relaxed_in": "r²SCAN", "starting_structure": "a calculated one from the Open Quantum Materials Database"}, "values": {"refractive_index_at_long_wavelengths": 2.07, "electronic_permittivity": 4.27, "refractive_index_at_589_nm": 2.1, "refractive_index_at_589_nm_by_polarisation": {"at 42° from b": 2.07, "at 54° from c": 2.11, "at 36° from c": 2.12}, "birefringence_at_long_wavelengths": 0.052, "birefringence_at_589_nm": 0.056, "abbe_number": 45, "onset_of_direct_absorption_at_1_per_μm_eV": 5.16, "onset_above_band_gap_eV": 0.25, "onset_of_direct_absorption_at_10_per_μm_eV": 6.29, "direct_absorption_at_589_nm_per_μm": 0, "efficiency_of_an_ideal_solar_cell_0.5_μm_thick_by_direct_absorption_percent": 0.0}, "ground_state": {"method": "r²SCAN", "program": "dft", "energy_above_hull_meV_per_atom": 91, "magnetic_order": "none"}, "notes_on_the_results": {"notes": ["Every transition is moved up by 1.00 eV, which makes the least direct gap 4.92 eV, as in HSE06. That is also its band gap. The calculated cell is nearly 4 copies of a smaller one, whose bands it folds together, so the least direct gap here may be an indirect gap of that smaller cell.", "The transition across r²SCAN's least direct gap, at Γ in this cell's folded zone, is weak: its Kane energy 2|p|²/m is 0.12 eV, as a mean over polarisations. The first transition at that point whose mean Kane energy is 1 eV or more lies 1.74 eV higher.", "Some polarisation reaches 1 per μm at 4.93 eV, and at 5.59 eV all of them do, a spread of 0.67 eV. The first polarisation lies at 24° from a and the last at 38° from a, 44° apart. In between, the strongest absorption falls back to 1.0 per μm, at 5.14 eV.", "Up to 12 eV, the mean ε₂, smoothed by 0.1 eV, has a peak of 6.4 at 11.4 eV.", "The onsets share the error of HSE06's gap. In our tests on crystals other than halides to which it gave 4 to 6 eV, HSE06 missed 14 measured band gaps by 0.4 eV on average, nearly always too narrow, and 28 edges of absorption by as much, either way."]}, "run_times": {"this_property": ["HSE06 single point with band energies (47 atoms, 12 k-points, bands at 7 k-points): 3.1 min on 32 vCPUs (Intel Xeon).", "r²SCAN single point with independent-particle optics (47 atoms, 32 k-points, 8-point k-mesh for the optics, 500 bands, k·p interpolation between the k-points): 2.2 min on 16 vCPUs (AMD EPYC).", "r²SCAN single point with independent-particle optics (47 atoms, 32 k-points, 1 k-point for the optics, 156 empty bands): 2.9 min on 16 vCPUs (Intel Xeon).", "Together these used 3.0 vCPU-hours."]}}